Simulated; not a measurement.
{"formula": "Cs3La2YSe6", "space_group": "C2/m", "property": "electric field gradients and quadrupole couplings", "method": {"name": "r²SCAN+rVV10", "program": "dft", "known_error": "In our tests on 74 crystals, 83 quadrupole couplings of various elements lay typically 10% from the measured ones, and within 25% four times in five, though small ones can be far off."}, "notes": ["The gradients are for atoms at rest. Vzz is the tensor's principal value of largest size. A coupling is the size of eQVzz/h, for the isotope's tabulated quadrupole moment Q (Stone, IAEA, INDC(NDS)-0833, 2021). A site's number counts its element's sites in the structure's order.", "The remaining notes are on the crystal's structure and ground state.", "The gap in r²SCAN+rVV10 is typically 20 to 30% too narrow, by our tests."], "values": {"sites": {"Cs1": {"Vzz_1e21_V_per_m2": -12.9, "asymmetry": 0.01, "isotope": "133Cs", "quadrupole_coupling_size_MHz": 1.07, "highest_NQR_line_MHz": 0.229}, "Cs2": {"Vzz_1e21_V_per_m2": -12.7, "asymmetry": 0.02, "isotope": "133Cs", "quadrupole_coupling_size_MHz": 1.05, "highest_NQR_line_MHz": 0.225}, "La": {"Vzz_1e21_V_per_m2": 5.01, "asymmetry": 0.03, "Vzz_axis": "at 58° to its shortest bond (to Se)", "isotope": "139La", "quadrupole_coupling_size_MHz": 24.9, "highest_NQR_line_MHz": 5.34}, "Y": {"Vzz_1e21_V_per_m2": 1.22, "asymmetry": 0.16}, "Se1": {"Vzz_1e21_V_per_m2": 2.26, "asymmetry": 0.26}, "Se2": {"Vzz_1e21_V_per_m2": 2.2, "asymmetry": 0.21}}}, "structure": {"cell": {"a": 7.577, "b": 13.124, "c": 8.695, "beta": 106.9}, "sites": [["Cs", "2a", 0, 0, 0], ["Cs", "4g", 0, 0.3308, 0], ["La", "4h", 0, 0.1665, 0.5], ["Y", "2d", 0, 0.5, 0.5], ["Se", "4i", 0.2425, 0, 0.6919], ["Se", "8j", 0.2243, 0.3392, 0.6906]], "relaxed_in": "r²SCAN+rVV10", "starting_structure": "a calculated one from the Alexandria database"}, "ground_state": {"method": "r²SCAN+rVV10", "program": "dft", "energy_above_hull_meV_per_atom": 6, "magnetic_order": "none"}, "run_times": {"this_property": ["r²SCAN+rVV10 single point with electric field gradients (12 atoms, 100 k-points): 14 s on 16 vCPUs (Intel Xeon)."]}}